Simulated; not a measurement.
{"material": "amorphous Si₀.₇Hf₀.₃O₂ on Ga₂AsP", "family": "amorphous insulators on silicon, germanium and other cubic channels", "design": {"channel": "Ga2AsP", "host": "Si", "guest": "Hf", "share": 0.3, "nitrogen": 0}, "what": "one periodic stack of amorphous Si₀.₇Hf₀.₃O₂ and Ga₂AsP(001), with two interfaces", "formula": "Ga48Hf13As20O100P20Si31", "method": "A stack is periodic, with two abrupt interfaces on Ga₂AsP(001), and has no native oxide, interlayer, hydrogen or fixed charge. Both of the channel's faces end in Ga. The insulator has just enough extra anions to take the electrons of the faces' cut bonds. The channel is an unstrained, ordered cell of eight atoms, and not a random alloy. The insulator was melted and quenched between the faces by the learned potential PET-MAD, with every mass set to 25 u, under restraints that keep the channel whole, its back bonds free of anions, the anions apart and the film unpolarised. Then r²SCAN relaxed it for up to about eight steps at one k-point, with the channel's inner planes held, and lined up the two sides by the potentials at their atoms. The insulator's edges are medians over 6 cells of the glass alone, which PET-MAD quenched and r²SCAN relaxed. They are from PBE0 with 1/ε∞ of exact exchange, in one snapshot of PET-MAD's zero-point and 300 K vibrations. The channel's edges are HSE06's at r²SCAN's lattice, with the valence edge raised as spin–orbit coupling raises r²SCAN's. The code is our DFT code, but for the channel's lattice and spin–orbit shift and the glass's ε∞, which are VASP's.", "check_against_measurements": {"summary": "This method failed its check, against internal photoemission from one group on 12 channels and photoemission from seven groups on silicon. Between channels, a change in the insulator's conduction edge over the channel's valence edge was 0.68 eV off (root mean square), where 0.5 was allowed and predicting no change gives 0.70. A change of insulator was 0.69 eV off for electrons, against 0.64, and 0.87 for holes, against 0.92. Without silica, both were about twice as far off as predicting no change. Against internal photoemission, the conduction edges of insulators other than silica lay 0.5 eV too low on silicon, on average, and 0.5 eV too high on germanium. Barriers for holes were 0.7 eV too high on average, and Al₂O₃'s and HfO₂'s on silicon 0.9 to 2.3 eV too high. Nine of the alloy channels weren't compared, SiGe among them. The channel's gap, which the barrier for electrons subtracts, is unchecked, as are the density, the permittivity and the bonds.", "properties": {}}, "caveats": ["The potential feels no long-range field, and it sets where the ions near the interface end up, and so the interface's dipole. Melting eight pairs again in r²SCAN moved their mean barriers by up to 0.7 eV, and the standard errors leave that out.", "A stack has a gap if r²SCAN gives it over 0.3 eV at its one k-point. The others are averaged in, and the mean is unsound if they are the majority.", "By our own rule, a cell is partly crystallised if its cations' strongest Bragg peak is over half a perfect crystal's. Glassy ones have 0.15 to 0.4 of it, and some lie between.", "The hybrid's gaps of these glasses can miss those of real films by about 2 eV either way. Silica's is 9.9 eV against a measured 8.9 (Afanas'ev and Stesmans, 2000)."], "this_stack": {"electron_barrier_ev": 2.462, "hole_barrier_ev": 4.17, "r2scan_gap_at_one_k_point_ev": 1.701}, "mean_of_all_stacks": {"electron_barrier_ev": 2.829, "hole_barrier_ev": 3.803, "percent_with_a_gap": 100.0}, "partly_crystallised": false, "strongest_bragg_peak_of_the_cations": 0.24, "mean_atom_of_the_channel_faces": {"bonds_to_insulator_anions": 1.875, "bonds_to_insulator_cations": 0.0, "bonds_along_the_face": 0.0, "share_with_under_four_bonds": 0.188}, "largest_force_left_ev_angstrom": 0.072, "quench_ps": 13.8, "structure_from_learned_potential": {"lattice_angstrom": [[11.115, 0.0, 0.0], [0.0, 11.115, 0.0], [0.0, 0.0, 31.942]], "sites_fractional": [["Ga", 0.0313, 0.0292, 0.4461], ["Ga", 0.2514, 0.239, 0.4394], ["Ga", 0.0402, 0.5427, 0.4457], ["Ga", 0.2998, 0.7982, 0.4279], ["Ga", 0.5099, 0.0175, 0.423], ["Ga", 0.7227, 0.2064, 0.4379], ["Ga", 0.5089, 0.4423, 0.4426], ["Ga", 0.7315, 0.764, 0.431], ["P", 0.1236, 0.3838, 0.3972], ["As", 0.3695, 0.1362, 0.3844], ["P", 0.1289, 0.8843, 0.3965], ["As", 0.4004, 0.624, 0.3976], ["P", 0.6306, 0.3592, 0.3912], ["As", 0.8815, 0.1163, 0.3962], ["P", 0.623, 0.8788, 0.3847], ["As", 0.8776, 0.6291, 0.3981], ["Ga", 0.0054, 0.2547, 0.3529], ["Ga", 0.2438, 0.0014, 0.3469], ["Ga", 0.0064, 0.753, 0.3504], ["Ga", 0.2475, 0.5046, 0.3529], ["Ga", 0.5064, 0.2528, 0.345], ["Ga", 0.7544, 0.006, 0.3476], ["Ga", 0.5038, 0.7455, 0.3462], ["Ga", 0.7474, 0.5007, 0.3502], ["P", 0.125, 0.125, 0.3045], ["As", 0.375, 0.375, 0.3045], ["P", 0.125, 0.625, 0.3045], ["As", 0.375, 0.875, 0.3045], ["P", 0.625, 0.125, 0.3045], ["As", 0.875, 0.375, 0.3045], ["P", 0.625, 0.625, 0.3045], ["As", 0.875, 0.875, 0.3045], ["Ga", 0.0044, 0.0, 0.261], ["Ga", 0.2456, 0.25, 0.261], ["Ga", 0.0044, 0.5, 0.261], ["Ga", 0.2456, 0.75, 0.261], ["Ga", 0.5044, 0.0, 0.261], ["Ga", 0.7456, 0.25, 0.261], ["Ga", 0.5044, 0.5, 0.261], ["Ga", 0.7456, 0.75, 0.261], ["P", 0.125, 0.375, 0.2175], ["As", 0.375, 0.125, 0.2175], ["P", 0.125, 0.875, 0.2175], ["As", 0.375, 0.625, 0.2175], ["P", 0.625, 0.375, 0.2175], ["As", 0.875, 0.125, 0.2175], ["P", 0.625, 0.875, 0.2175], ["As", 0.875, 0.625, 0.2175], ["Ga", 0.0044, 0.25, 0.174], ["Ga", 0.2456, 0.0, 0.174], ["Ga", 0.0044, 0.75, 0.174], ["Ga", 0.2456, 0.5, 0.174], ["Ga", 0.5044, 0.25, 0.174], ["Ga", 0.7456, 0.0, 0.174], ["Ga", 0.5044, 0.75, 0.174], ["Ga", 0.7456, 0.5, 0.174], ["P", 0.125, 0.125, 0.1305], ["As", 0.375, 0.375, 0.1305], ["P", 0.125, 0.625, 0.1305], ["As", 0.375, 0.875, 0.1305], ["P", 0.625, 0.125, 0.1305], ["As", 0.875, 0.375, 0.1305], ["P", 0.625, 0.625, 0.1305], ["As", 0.875, 0.875, 0.1305], ["Ga", 0.005, 0.9961, 0.0867], ["Ga", 0.2583, 0.2402, 0.0889], ["Ga", 0.0004, 0.5049, 0.0887], ["Ga", 0.2504, 0.7493, 0.0866], ["Ga", 0.5034, 0.9992, 0.0863], ["Ga", 0.7482, 0.2429, 0.0874], ["Ga", 0.5106, 0.4893, 0.0861], ["Ga", 0.7467, 0.7476, 0.0883], ["P", 0.1253, 0.3623, 0.0531], ["As", 0.3801, 0.1238, 0.0401], ["P", 0.1318, 0.8781, 0.0429], ["As", 0.3843, 0.6168, 0.043], ["P", 0.6281, 0.3565, 0.0398], ["As", 0.8703, 0.1148, 0.0443], ["P", 0.6272, 0.8698, 0.0463], ["As", 0.8749, 0.6312, 0.043], ["Ga", 0.0085, 0.2418, 0.0078], ["Ga", 0.2177, 0.0343, 0.9987], ["Ga", 0.027, 0.7432, 0.0003], ["Ga", 0.2125, 0.5135, 0.0174], ["Ga", 0.5339, 0.2072, 0.9925], ["Ga", 0.7445, 0.9872, 0.0001], ["Ga", 0.5078, 0.7559, 0.0017], ["Ga", 0.7852, 0.4577, 0.0078], ["O", 0.4726, 0.8816, 0.9105], ["O", 0.3091, 0.1905, 0.5746], ["O", 0.6169, 0.3007, 0.7421], ["O", 0.9656, 0.5734, 0.5738], ["O", 0.3942, 0.5565, 0.5901], ["O", 0.0564, 0.095, 0.5646], ["Si", 0.0986, 0.3517, 0.7489], ["Hf", 0.7744, 0.8585, 0.6115], ["Si", 0.3366, 0.8877, 0.7455], ["O", 0.7291, 0.3444, 0.8966], ["O", 0.1869, 0.4486, 0.7701], ["O", 0.5855, 0.0747, 0.7542], ["O", 0.2357, 0.7501, 0.6295], ["Si", 0.5432, 0.795, 0.7932], ["O", 0.02, 0.2025, 0.8487], ["O", 0.0497, 0.7975, 0.9472], ["O", 0.4745, 0.7781, 0.6381], ["Si", 0.1209, 0.7378, 0.9084], ["O", 0.8065, 0.7552, 0.8955], ["Hf", 0.1206, 0.749, 0.6862], ["O", 0.17, 0.3846, 0.8494], ["O", 0.0876, 0.9174, 0.6706], ["Hf", 0.6169, 0.7604, 0.8988], ["O", 0.6682, 0.927, 0.6531], ["O", 0.5446, 0.7114, 0.8364], ["Si", 0.696, 0.278, 0.8522], ["O", 0.1813, 0.4065, 0.6229], ["O", 0.7771, 0.5162, 0.9533], ["Si", 0.0921, 0.9806, 0.5351], ["O", 0.3324, 0.9607, 0.6049], ["O", 0.0192, 0.5656, 0.6546], ["O", 0.4984, 0.583, 0.6934], ["O", 0.8781, 0.7909, 0.808], ["O", 0.3316, 0.5366, 0.83], ["O", 0.9963, 0.7554, 0.7282], ["O", 0.0223, 0.9846, 0.8084], ["Hf", 0.4973, 0.9457, 0.654], ["O", 0.2068, 0.1134, 0.6954], ["Hf", 0.3095, 0.3664, 0.5843], ["O", 0.2808, 0.9986, 0.9407], ["O", 0.692, 0.3493, 0.5602], ["O", 0.3421, 0.7676, 0.5566], ["Si", 0.2644, 0.0764, 0.8941], ["O", 0.4506, 0.3332, 0.6242], ["Si", 0.2582, 0.1352, 0.7424], ["O", 0.6806, 0.2638, 0.6345], ["Si", 0.7136, 0.3877, 0.511], ["O", 0.8238, 0.4509, 0.6228], ["O", 0.926, 0.9709, 0.8869], ["O", 0.1097, 0.1423, 0.9814], ["Si", 0.9052, 0.5724, 0.6202], ["O", 0.3891, 0.5904, 0.5057], ["O", 0.6266, 0.907, 0.8059], ["O", 0.813, 0.493, 0.5146], ["O", 0.2432, 0.4246, 0.5304], ["O", 0.3527, 0.3971, 0.4581], ["Si", 0.2535, 0.8371, 0.5892], ["O", 0.4284, 0.9334, 0.7096], ["O", 0.1036, 0.3741, 0.699], ["Hf", 0.5074, 0.5281, 0.833], ["Si", 0.3918, 0.0743, 0.5772], ["O", 0.8733, 0.5259, 0.8871], ["Hf", 0.9501, 0.1667, 0.7935], ["O", 0.2528, 0.7867, 0.7243], ["O", 0.6233, 0.5605, 0.8876], ["O", 0.5904, 0.4412, 0.4917], ["Hf", 0.5489, 0.0758, 0.9078], ["O", 0.395, 0.0761, 0.8745], ["O", 0.4425, 0.021, 0.5342], ["Si", 0.6728, 0.7628, 0.531], ["Si", 0.4253, 0.6487, 0.5498], ["O", 0.2236, 0.9922, 0.5138], ["Si", 0.1335, 0.4732, 0.6639], ["Hf", 0.3859, 0.6334, 0.6494], ["Si", 0.3505, 0.0297, 0.4941], ["O", 0.3881, 0.9238, 0.4586], ["O", 0.8409, 0.9049, 0.9637], ["O", 0.5068, 0.1023, 0.6091], ["Hf", 0.9821, 0.4928, 0.9388], ["O", 0.8819, 0.2348, 0.5927], ["O", 0.76, 0.9082, 0.7363], ["Si", 0.5293, 0.1919, 0.7324], ["O", 0.773, 0.2811, 0.4847], ["Hf", 0.7284, 0.4173, 0.7735], ["Si", 0.107, 0.2835, 0.8774], ["Si", 0.0394, 0.9403, 0.8562], ["Si", 0.3485, 0.8628, 0.9359], ["O", 0.9991, 0.9559, 0.4974], ["Si", 0.5413, 0.2286, 0.6368], ["O", 0.6873, 0.936, 0.9035], ["O", 0.2298, 0.5737, 0.6804], ["O", 0.1532, 0.2189, 0.7651], ["O", 0.3865, 0.2048, 0.7451], ["Si", 0.8274, 0.8945, 0.9132], ["O", 0.0945, 0.5971, 0.9053], ["O", 0.1961, 0.5778, 0.4623], ["O", 0.0606, 0.794, 0.8651], ["O", 0.9234, 0.3758, 0.9885], ["O", 0.5888, 0.7098, 0.9554], ["O", 0.8078, 0.713, 0.5424], ["Si", 0.5935, 0.5958, 0.731], ["O", 0.3696, 0.833, 0.9842], ["O", 0.9592, 0.3336, 0.763], ["Hf", 0.9204, 0.6452, 0.8374], ["O", 0.038, 0.3447, 0.9165], ["O", 0.8403, 0.6983, 0.6308], ["O", 0.2655, 0.0042, 0.7644], ["O", 0.5928, 0.7303, 0.7512], ["O", 0.4046, 0.8296, 0.7855], ["O", 0.1143, 0.1637, 0.4562], ["O", 0.2641, 0.7683, 0.9112], ["O", 0.358, 0.1623, 0.4768], ["O", 0.6455, 0.1492, 0.8637], ["O", 0.0188, 0.1348, 0.6481], ["O", 0.124, 0.8713, 0.5692], ["O", 0.8824, 0.9914, 0.6041], ["Si", 0.7403, 0.4869, 0.9049], ["O", 0.7979, 0.5437, 0.8096], ["O", 0.5674, 0.673, 0.5484], ["Si", 0.6929, 0.991, 0.7705], ["O", 0.6623, 0.7794, 0.4812], ["O", 0.1663, 0.9936, 0.8716], ["Si", 0.1925, 0.4969, 0.8185], ["O", 0.0912, 0.5818, 0.9877], ["O", 0.7218, 0.5323, 0.7241], ["O", 0.6164, 0.0942, 0.4546], ["O", 0.9862, 0.6274, 0.4918], ["O", 0.6292, 0.0759, 0.9729], ["O", 0.0817, 0.5895, 0.8201], ["Si", 0.8972, 0.6011, 0.5294], ["Hf", 0.9236, 0.8881, 0.7595], ["O", 0.7998, 0.2792, 0.8161], ["O", 0.5514, 0.5188, 0.7737], ["O", 0.5208, 0.1601, 0.6816], ["O", 0.4865, 0.2188, 0.9389], ["Si", 0.7729, 0.3271, 0.6015], ["O", 0.2123, 0.208, 0.9003], ["O", 0.6668, 0.8757, 0.5627], ["Si", 0.2869, 0.496, 0.4892], ["Si", 0.0721, 0.0551, 0.6863], ["Si", 0.9593, 0.1141, 0.6021], ["O", 0.8077, 0.0586, 0.7909], ["O", 0.599, 0.3703, 0.83], ["O", 0.9928, 0.0564, 0.7301]]}, "structure_after_r2scan": {"lattice_angstrom": [[11.115, 0.0, 0.0], [0.0, 11.115, 0.0], [0.0, 0.0, 31.942]], "sites_fractional": [["Ga", 0.028, 0.0252, 0.4428], ["Ga", 0.2468, 0.2407, 0.4373], ["Ga", 0.0317, 0.5395, 0.4434], ["Ga", 0.2997, 0.8009, 0.4276], ["Ga", 0.5114, 0.0211, 0.4231], ["Ga", 0.7219, 0.2158, 0.4366], ["Ga", 0.4989, 0.4469, 0.4399], ["Ga", 0.7316, 0.7656, 0.429], ["P", 0.1192, 0.3834, 0.3962], ["As", 0.3694, 0.1367, 0.3843], ["P", 0.1294, 0.8825, 0.395], ["As", 0.3972, 0.6262, 0.397], ["P", 0.6266, 0.3629, 0.3902], ["As", 0.8781, 0.1187, 0.3955], ["P", 0.6217, 0.8814, 0.3841], ["As", 0.8754, 0.6301, 0.3963], ["Ga", 0.0041, 0.2529, 0.352], ["Ga", 0.2443, 0.0015, 0.3466], ["Ga", 0.0067, 0.7526, 0.3496], ["Ga", 0.2454, 0.5039, 0.3525], ["Ga", 0.5063, 0.2522, 0.3446], ["Ga", 0.7541, 0.0074, 0.3471], ["Ga", 0.5041, 0.7462, 0.3459], ["Ga", 0.7455, 0.5, 0.3496], ["P", 0.125, 0.125, 0.3045], ["As", 0.375, 0.375, 0.3045], ["P", 0.125, 0.625, 0.3045], ["As", 0.375, 0.875, 0.3045], ["P", 0.625, 0.125, 0.3045], ["As", 0.875, 0.375, 0.3045], ["P", 0.625, 0.625, 0.3045], ["As", 0.875, 0.875, 0.3045], ["Ga", 0.0044, 0.0, 0.261], ["Ga", 0.2456, 0.25, 0.261], ["Ga", 0.0044, 0.5, 0.261], ["Ga", 0.2456, 0.75, 0.261], ["Ga", 0.5044, 0.0, 0.261], ["Ga", 0.7456, 0.25, 0.261], ["Ga", 0.5044, 0.5, 0.261], ["Ga", 0.7456, 0.75, 0.261], ["P", 0.125, 0.375, 0.2175], ["As", 0.375, 0.125, 0.2175], ["P", 0.125, 0.875, 0.2175], ["As", 0.375, 0.625, 0.2175], ["P", 0.625, 0.375, 0.2175], ["As", 0.875, 0.125, 0.2175], ["P", 0.625, 0.875, 0.2175], ["As", 0.875, 0.625, 0.2175], ["Ga", 0.0044, 0.25, 0.174], ["Ga", 0.2456, 0.0, 0.174], ["Ga", 0.0044, 0.75, 0.174], ["Ga", 0.2456, 0.5, 0.174], ["Ga", 0.5044, 0.25, 0.174], ["Ga", 0.7456, 0.0, 0.174], ["Ga", 0.5044, 0.75, 0.174], ["Ga", 0.7456, 0.5, 0.174], ["P", 0.125, 0.125, 0.1305], ["As", 0.375, 0.375, 0.1305], ["P", 0.125, 0.625, 0.1305], ["As", 0.375, 0.875, 0.1305], ["P", 0.625, 0.125, 0.1305], ["As", 0.875, 0.375, 0.1305], ["P", 0.625, 0.625, 0.1305], ["As", 0.875, 0.875, 0.1305], ["Ga", 0.0031, 0.9981, 0.0864], ["Ga", 0.2555, 0.2427, 0.0883], ["Ga", 0.0, 0.5062, 0.0884], ["Ga", 0.249, 0.7503, 0.0862], ["Ga", 0.5017, 0.0009, 0.086], ["Ga", 0.7462, 0.2437, 0.087], ["Ga", 0.5084, 0.4915, 0.0857], ["Ga", 0.7446, 0.7493, 0.0874], ["P", 0.1219, 0.3642, 0.0515], ["As", 0.3757, 0.124, 0.0391], ["P", 0.1297, 0.8793, 0.042], ["As", 0.3804, 0.618, 0.0415], ["P", 0.6234, 0.3569, 0.0394], ["As", 0.867, 0.1153, 0.0429], ["P", 0.6233, 0.8715, 0.0448], ["As", 0.8743, 0.6314, 0.0418], ["Ga", 0.004, 0.245, 0.0062], ["Ga", 0.2114, 0.0364, 0.9977], ["Ga", 0.026, 0.7442, 0.9989], ["Ga", 0.2097, 0.5134, 0.0145], ["Ga", 0.527, 0.2101, 0.9912], ["Ga", 0.7376, 0.9911, 0.9982], ["Ga", 0.4993, 0.7601, 0.0002], ["Ga", 0.7799, 0.4589, 0.0076], ["O", 0.4622, 0.8852, 0.9069], ["O", 0.2985, 0.1901, 0.5743], ["O", 0.6065, 0.3081, 0.7412], ["O", 0.9485, 0.5695, 0.5712], ["O", 0.3907, 0.5548, 0.5873], ["O", 0.0474, 0.0898, 0.5611], ["Si", 0.0833, 0.3572, 0.7463], ["Hf", 0.7641, 0.8554, 0.6075], ["Si", 0.324, 0.8959, 0.7447], ["O", 0.7158, 0.3491, 0.8959], ["O", 0.1692, 0.4564, 0.7671], ["O", 0.5671, 0.0822, 0.7549], ["O", 0.2253, 0.7457, 0.6267], ["Si", 0.5299, 0.8006, 0.7919], ["O", 0.0094, 0.2098, 0.8478], ["O", 0.0449, 0.807, 0.9464], ["O", 0.4599, 0.7736, 0.6368], ["Si", 0.1087, 0.7474, 0.9063], ["O", 0.7993, 0.764, 0.8916], ["Hf", 0.1126, 0.7573, 0.6842], ["O", 0.1554, 0.3917, 0.8457], ["O", 0.0944, 0.9241, 0.6648], ["Hf", 0.6072, 0.7665, 0.8968], ["O", 0.6569, 0.9209, 0.6497], ["O", 0.532, 0.7147, 0.8342], ["Si", 0.6845, 0.2841, 0.8514], ["O", 0.1845, 0.4158, 0.6225], ["O", 0.7659, 0.5186, 0.9528], ["Si", 0.085, 0.9761, 0.5318], ["O", 0.3223, 0.9577, 0.6029], ["O", 0.0069, 0.5639, 0.651], ["O", 0.483, 0.5824, 0.6926], ["O", 0.8719, 0.7928, 0.8039], ["O", 0.3188, 0.5422, 0.8264], ["O", 0.9748, 0.771, 0.7198], ["O", 0.0087, 0.9934, 0.8055], ["Hf", 0.4867, 0.9406, 0.6521], ["O", 0.198, 0.1236, 0.6928], ["Hf", 0.3051, 0.3667, 0.5824], ["O", 0.2725, 0.0034, 0.9376], ["O", 0.684, 0.3426, 0.5573], ["O", 0.3375, 0.7667, 0.5546], ["Si", 0.2557, 0.0841, 0.892], ["O", 0.4481, 0.3332, 0.6211], ["Si", 0.2468, 0.1452, 0.74], ["O", 0.6747, 0.2542, 0.6315], ["Si", 0.6989, 0.3928, 0.5093], ["O", 0.812, 0.4451, 0.6207], ["O", 0.9142, 0.9815, 0.8835], ["O", 0.1054, 0.1451, 0.9793], ["Si", 0.8907, 0.5686, 0.6181], ["O", 0.3811, 0.5924, 0.5029], ["O", 0.6158, 0.9109, 0.8045], ["O", 0.7732, 0.5163, 0.5155], ["O", 0.2395, 0.4228, 0.5283], ["O", 0.3421, 0.4005, 0.4545], ["Si", 0.2456, 0.8338, 0.5867], ["O", 0.4152, 0.9349, 0.7074], ["O", 0.0891, 0.3776, 0.6963], ["Hf", 0.4939, 0.5324, 0.8322], ["Si", 0.3811, 0.0737, 0.5765], ["O", 0.8591, 0.5299, 0.8858], ["Hf", 0.9365, 0.1748, 0.7934], ["O", 0.2346, 0.7959, 0.7256], ["O", 0.6124, 0.5661, 0.8863], ["O", 0.5688, 0.427, 0.4907], ["Hf", 0.5385, 0.0808, 0.9064], ["O", 0.3864, 0.0832, 0.8722], ["O", 0.4339, 0.0242, 0.5332], ["Si", 0.665, 0.7671, 0.5284], ["Si", 0.4205, 0.6479, 0.5473], ["O", 0.2164, 0.9917, 0.5109], ["Si", 0.1232, 0.4786, 0.6624], ["Hf", 0.3731, 0.6283, 0.647], ["Si", 0.3439, 0.033, 0.4927], ["O", 0.3855, 0.9283, 0.4573], ["O", 0.8322, 0.9129, 0.9603], ["O", 0.4952, 0.0994, 0.6089], ["Hf", 0.9698, 0.4989, 0.9381], ["O", 0.8744, 0.2314, 0.5883], ["O", 0.7417, 0.9175, 0.7342], ["Si", 0.5172, 0.2006, 0.7316], ["O", 0.7758, 0.3034, 0.4805], ["Hf", 0.7197, 0.426, 0.7726], ["Si", 0.098, 0.2918, 0.8758], ["Si", 0.0292, 0.9512, 0.8535], ["Si", 0.3387, 0.8671, 0.9331], ["O", 0.9935, 0.9505, 0.4939], ["Si", 0.5342, 0.2262, 0.6355], ["O", 0.6767, 0.942, 0.9006], ["O", 0.2158, 0.5803, 0.6805], ["O", 0.1388, 0.2254, 0.7626], ["O", 0.3735, 0.2177, 0.7426], ["Si", 0.8173, 0.9034, 0.9102], ["O", 0.0711, 0.6094, 0.9015], ["O", 0.1846, 0.5788, 0.4616], ["O", 0.0505, 0.8061, 0.8629], ["O", 0.9156, 0.3772, 0.9863], ["O", 0.5807, 0.7173, 0.9531], ["O", 0.8046, 0.7291, 0.5411], ["Si", 0.5789, 0.6005, 0.7299], ["O", 0.362, 0.8368, 0.9811], ["O", 0.9441, 0.3378, 0.7605], ["Hf", 0.9115, 0.6542, 0.8377], ["O", 0.0316, 0.3552, 0.9147], ["O", 0.8229, 0.6932, 0.6279], ["O", 0.256, 0.0154, 0.7624], ["O", 0.5747, 0.7363, 0.7491], ["O", 0.3922, 0.8396, 0.7848], ["O", 0.1108, 0.1598, 0.4517], ["O", 0.2533, 0.7729, 0.9083], ["O", 0.3506, 0.1664, 0.4762], ["O", 0.6331, 0.155, 0.8617], ["O", 0.0118, 0.1363, 0.644], ["O", 0.1178, 0.866, 0.5653], ["O", 0.8735, 0.9883, 0.6017], ["Si", 0.7278, 0.4917, 0.9045], ["O", 0.7921, 0.5507, 0.8079], ["O", 0.5627, 0.6723, 0.545], ["Si", 0.6772, 0.999, 0.7694], ["O", 0.6579, 0.7801, 0.4786], ["O", 0.156, 0.0062, 0.8681], ["Si", 0.1789, 0.505, 0.8155], ["O", 0.0907, 0.584, 0.9837], ["O", 0.7082, 0.5395, 0.7228], ["O", 0.6173, 0.1019, 0.4537], ["O", 0.9692, 0.6162, 0.4897], ["O", 0.6205, 0.0789, 0.971], ["O", 0.0714, 0.6009, 0.8173], ["Si", 0.8801, 0.6055, 0.528], ["Hf", 0.9074, 0.8965, 0.7559], ["O", 0.79, 0.2853, 0.8158], ["O", 0.5408, 0.5258, 0.7734], ["O", 0.5129, 0.1656, 0.6812], ["O", 0.4777, 0.2239, 0.9375], ["Si", 0.7645, 0.3212, 0.5987], ["O", 0.2059, 0.2173, 0.8976], ["O", 0.6515, 0.8794, 0.5602], ["Si", 0.2788, 0.4969, 0.487], ["Si", 0.0672, 0.0583, 0.6824], ["Si", 0.9511, 0.111, 0.5987], ["O", 0.7948, 0.0664, 0.7878], ["O", 0.5903, 0.3774, 0.8284], ["O", 0.9843, 0.0542, 0.7248]]}, "definitions": "The barrier for holes is the channel's valence edge less the insulator's, and that for electrons is the insulator's conduction edge less the channel's. By our own rule, the glass's valence edge passes over one filled level for every 20 anions, which in oxides usually puts it 0.2 to 0.7 eV under the highest, and with nitrogen can put it further. Its conduction edge passes over up to as many empty levels that are spread over fewer than ten atoms.", "run_times": ["r²SCAN and HSE06 on the channel's crystal in our DFT code (8 atoms): 49 s on 16 vCPUs (AMD EPYC).", "melt, quench and vibrations of the glass with PET-MAD, 6 runs (111 atoms): 2,100 to 2,562 s each on 4 vCPUs (AMD EPYC).", "r²SCAN relaxation of the glass in our DFT code, 6 runs (111 atoms): 136 to 384 s each on 16 vCPUs (AMD EPYC, Intel Xeon).", "levels of the glass in our DFT code, once with HSE06 and twice with dielectric-dependent PBE0, 6 runs (111 atoms): 381 to 595 s each on 16 vCPUs (AMD EPYC, Intel Xeon).", "melt and quench of the insulator on the channel with PET-MAD, 10 runs (232 atoms): 593 to 1,825 s each on 16 vCPUs (AMD EPYC, Intel Xeon).", "r²SCAN relaxation of the stack in our DFT code, 10 runs (232 atoms): 193 to 755 s each on 16 vCPUs (AMD EPYC, Intel Xeon)."]}